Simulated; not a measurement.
{"conductor": "Re (hcp)", "space_group": "P6_3/mmc (194)", "shape": "a free-standing (0001) film", "atoms_in_the_bare_cut's_repeat": "Re4", "nominal_thickness_nm_at_r²SCAN's_lattice": 0.89, "series": ["The (0001) films of Re (hcp)"], "about": "The ballistic conductance counts the channels that are open along the current, with the atoms at rest. It's the most that this perfect periodic structure could pass, with ideal contacts, and isn't a resistivity: a real line conducts far less once it's longer than a mean free path, and roughness can scatter its surface's states most.", "method": "Plane-wave PAW DFT in VASP, in r²SCAN, PBEsol, RPBE and PBEsol+SOC, at 450 eV, with the datasets Re, about 15 Å of vacuum and no dipole correction. The structure is r²SCAN's, and in PBEsol and RPBE it's scaled evenly to that method's own bulk volume, without being relaxed again. PBEsol+SOC adds spin–orbit coupling to PBEsol's converged potential, without further self-consistency. The self-consistent run, which gives the work function, has a Gaussian smearing of 0.06 eV, and k-points that span 60 Å or more. In its fixed potential we took the bands and their slopes at 1320 k-points in r²SCAN, on a mesh that is 4 times as fine near the Fermi level. Our own script then continued each level linearly across its cell of that mesh, found the chemical potential at 300 K, and averaged the number of open channels over the electrons' energies. The bulk's values are calculated likewise, along the same direction. The nominal thickness is that of a layer that holds the conductor's atoms at the bulk's mean volume for an atom. The excess energy is at 0 K, over as much of the bulk crystal as its atoms make. 1 fΩ m² is 10⁻¹⁵ Ω m², and one quantum is 77.5 µS.", "structure_found_by": "It's a flat cut through the crystal. It keeps r²SCAN's bulk lattice along its plane, in the shortest repeat. PBEsol relaxed all its atoms, both as cut and from a shaken start with no symmetry. The shaken one ended no lower, to within 4 meV, so r²SCAN then relaxed the other. Longer repeats and other packings weren't searched, so it needn't be the lowest form, and a real film might reconstruct or break up. r²SCAN's relaxation has 0.1 eV of smearing, and k-points that span 40 Å or more. With those it also tried a start with parallel moments and one with mixed signs. No moment of 0.1 μB stayed that lowers the cell by 3 meV, so the final runs start with no spin.", "tests": "Our sums gave free electrons' exact conductance within 1% in one, two and three dimensions, but they can miscount at a node or a small gap, usually upwards, unless the mesh there is very fine. Several metals' bulk conductances are within about 1% of those that a second code, our DFT code, gave by another method, and CoSi's and CuAl2's within 3%. A finer mesh moved most tested bulks' by at most about 1%. In seven films, of Cu, Ru, Mo, NiAl, MoP, CoSi and NbAs, a cutoff of 600 eV, 5 Å more vacuum, denser k-points or a finer mesh for the bands moved r²SCAN's conductance by at most 1.1%, its excess energy by 0.4% and its work function by 0.03 eV (0.7%). ", "lab_check": "The conductance hasn't been checked against measurements. The work functions missed our check, on 24 clean faces of ten elements, in films of 1.5 nm or more, against Derry, Kern and Worth's recommended values (as arXiv:1902.07811 quotes them). On average r²SCAN's were 0.28 eV (5.9%) off, PBEsol's 0.20 eV (4.2%) and RPBE's 0.41 eV (8.7%), mostly too low, where our mark was 5%. Their changes between faces were 38 to 43% off, against a mark of 35%, though about 89% had the right sign.", "results": {"r²SCAN": {"ballistic_conductance_along": {"[11-20]": {"in_quanta_of_2e2_over_h_per_nm_of_width": 12.5, "per_area_of_the_cross_section_per_fOhm_m2": 1.09, "the_bulk's_per_fOhm_m2": 1.11, "over_the_bulk's": 0.978, "quanta_with_the_chemical_potential_shifted_by_eV": {"-0.2": 15.9, "-0.1": 15.2, "+0.1": 12.1, "+0.2": 11.9}, "conductivity_over_the_bulk's_if_all_states_had_one_lifetime": 1.22}, "[1-100]": {"in_quanta_of_2e2_over_h_per_nm_of_width": 12.6, "per_area_of_the_cross_section_per_fOhm_m2": 1.1, "the_bulk's_per_fOhm_m2": 1.11, "over_the_bulk's": 0.986, "quanta_with_the_chemical_potential_shifted_by_eV": {"-0.2": 15.9, "-0.1": 15.3, "+0.1": 12.2, "+0.2": 12.1}, "conductivity_over_the_bulk's_if_all_states_had_one_lifetime": 1.22}}, "density_of_states_at_the_chemical_potential_per_eV_and_atom_of_the_conductor": 0.563, "the_bulk's_density_of_states": 0.708, "work_function_eV": 5.09, "excess_energy_eV_per_atom": 0.551, "excess_energy_per_nominal_surface_J_m2": 2.68}, "PBEsol": {"lengths_scaled_by": 0.9967, "ballistic_conductance_along": {"[11-20]": {"in_quanta_of_2e2_over_h_per_nm_of_width": 13.0, "per_area_of_the_cross_section_per_fOhm_m2": 1.13, "the_bulk's_per_fOhm_m2": 1.16, "over_the_bulk's": 0.981, "quanta_with_the_chemical_potential_shifted_by_eV": {"-0.2": 16.9, "-0.1": 15.9, "+0.1": 12.5, "+0.2": 12.3}, "conductivity_over_the_bulk's_if_all_states_had_one_lifetime": 1.23}, "[1-100]": {"in_quanta_of_2e2_over_h_per_nm_of_width": 13.2, "per_area_of_the_cross_section_per_fOhm_m2": 1.15, "the_bulk's_per_fOhm_m2": 1.16, "over_the_bulk's": 0.992, "quanta_with_the_chemical_potential_shifted_by_eV": {"-0.2": 16.9, "-0.1": 16.0, "+0.1": 12.6, "+0.2": 12.5}, "conductivity_over_the_bulk's_if_all_states_had_one_lifetime": 1.23}}, "density_of_states_at_the_chemical_potential_per_eV_and_atom_of_the_conductor": 0.615, "the_bulk's_density_of_states": 0.742, "work_function_eV": 5.17, "excess_energy_eV_per_atom": 0.591, "excess_energy_per_nominal_surface_J_m2": 2.89}, "RPBE": {"lengths_scaled_by": 1.0086, "ballistic_conductance_along": {"[11-20]": {"in_quanta_of_2e2_over_h_per_nm_of_width": 12.7, "per_area_of_the_cross_section_per_fOhm_m2": 1.09, "the_bulk's_per_fOhm_m2": 1.1, "over_the_bulk's": 0.993, "quanta_with_the_chemical_potential_shifted_by_eV": {"-0.2": 15.8, "-0.1": 15.5, "+0.1": 12.1, "+0.2": 11.9}, "conductivity_over_the_bulk's_if_all_states_had_one_lifetime": 1.23}, "[1-100]": {"in_quanta_of_2e2_over_h_per_nm_of_width": 12.8, "per_area_of_the_cross_section_per_fOhm_m2": 1.1, "the_bulk's_per_fOhm_m2": 1.1, "over_the_bulk's": 1.0, "quanta_with_the_chemical_potential_shifted_by_eV": {"-0.2": 15.8, "-0.1": 15.6, "+0.1": 12.3, "+0.2": 12.1}, "conductivity_over_the_bulk's_if_all_states_had_one_lifetime": 1.23}}, "density_of_states_at_the_chemical_potential_per_eV_and_atom_of_the_conductor": 0.66, "the_bulk's_density_of_states": 0.775, "work_function_eV": 4.88, "excess_energy_eV_per_atom": 0.492, "excess_energy_per_nominal_surface_J_m2": 2.35}, "PBEsol+SOC": {"lengths_scaled_by": 0.9967, "ballistic_conductance_along": {"[11-20]": {"in_quanta_of_2e2_over_h_per_nm_of_width": 12.4, "per_area_of_the_cross_section_per_fOhm_m2": 1.08, "the_bulk's_per_fOhm_m2": 0.973, "over_the_bulk's": 1.11, "quanta_with_the_chemical_potential_shifted_by_eV": {"-0.2": 14.5, "-0.1": 13.4, "+0.1": 12.1, "+0.2": 11.9}, "conductivity_over_the_bulk's_if_all_states_had_one_lifetime": 1.31}, "[1-100]": {"in_quanta_of_2e2_over_h_per_nm_of_width": 12.5, "per_area_of_the_cross_section_per_fOhm_m2": 1.09, "the_bulk's_per_fOhm_m2": 0.974, "over_the_bulk's": 1.12, "quanta_with_the_chemical_potential_shifted_by_eV": {"-0.2": 14.3, "-0.1": 13.3, "+0.1": 12.2, "+0.2": 12.0}, "conductivity_over_the_bulk's_if_all_states_had_one_lifetime": 1.31}}, "density_of_states_at_the_chemical_potential_per_eV_and_atom_of_the_conductor": 0.619, "the_bulk's_density_of_states": 0.667}}, "agreement_on_the_conductance_per_area": {"[11-20]": {"range_across_methods_as_percent_of_their_mean": 4, "it_is": "within 3% of the bulk's in at least one method"}, "[1-100]": {"range_across_methods_as_percent_of_their_mean": 5, "it_is": "within 3% of the bulk's in at least one method"}}, "inside_the_film": {"about": "In r²SCAN. The shares of the conductance along [11-20] weigh each state by its projections on the atoms' spheres, which favour d orbitals.", "layers": 4, "spacings_of_the_top_layers_in_the_bulk_and_here_A": [[2.231, 2.082], [2.231, 2.339], [2.231, 2.082]], "percent_of_the_conductance_by_layer_from_the_top": [["Re", 31.3], ["Re", 18.7], ["Re", 18.7], ["Re", 31.3]]}, "structure_in_r²SCAN": {"repeat_A": [[2.7583, 0.0, 0.0], [1.3791, 2.3887, 0.0]], "currents'_directions": {"[11-20]": [1.0, 0.0, 0.0], "[1-100]": [0.0, -1.0, 0.0]}, "atoms_A": [["Re", 2.758, 1.592, 7.599], ["Re", 1.379, 0.796, 9.68], ["Re", 2.758, 1.592, 12.02], ["Re", 1.379, 0.796, 14.101]]}, "run_times": ["r²SCAN relaxation of a bulk crystal, in VASP, 2 runs (2 atoms): 23 to 32 s each on 16 vCPUs (AMD EPYC).", "r²SCAN bands of a bulk crystal, in VASP (2 atoms): 216 s on 16 vCPUs (AMD EPYC).", "PBEsol relaxation of a bulk crystal, in VASP, 2 runs (2 atoms): 10 to 29 s each on 16 vCPUs (AMD EPYC).", "PBEsol bands of a bulk crystal, in VASP (2 atoms): 91 s on 16 vCPUs (Intel Xeon).", "RPBE relaxation of a bulk crystal, in VASP, 2 runs (2 atoms): 10 to 31 s each on 16 vCPUs (AMD EPYC, Intel Xeon).", "RPBE bands of a bulk crystal, in VASP (2 atoms): 67 s on 16 vCPUs (AMD EPYC).", "PBEsol bands with spin–orbit coupling of a bulk crystal, in VASP (2 atoms): 320 s on 16 vCPUs (Intel Xeon).", "PBEsol relaxation of a film, in VASP, 2 runs (4 atoms): 58 to 157 s each on 16 vCPUs (AMD EPYC).", "r²SCAN relaxation of a film, in VASP (4 atoms): 132 s on 16 vCPUs (AMD EPYC).", "r²SCAN single point of a film, in VASP, 2 runs (4 atoms): 120 to 159 s each on 16 vCPUs (AMD EPYC).", "r²SCAN bands of a film, in VASP (4 atoms): 1,284 s on 16 vCPUs (AMD EPYC).", "r²SCAN single point of a bulk crystal, in VASP (2 atoms): 23 s on 16 vCPUs (Intel Xeon).", "PBEsol bands of a film, in VASP (4 atoms): 898 s on 16 vCPUs (AMD EPYC).", "PBEsol single point of a bulk crystal, in VASP (2 atoms): 15 s on 16 vCPUs (Intel Xeon).", "RPBE bands of a film, in VASP (4 atoms): 607 s on 16 vCPUs (Intel Xeon).", "RPBE single point of a bulk crystal, in VASP (2 atoms): 13 s on 16 vCPUs (AMD EPYC).", "PBEsol bands with spin–orbit coupling of a film, in VASP (4 atoms): 3,349 s on 16 vCPUs (Intel Xeon)."]}